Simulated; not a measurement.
{"formula": "LiLa4AuO8", "space_group": "Cmmm", "property": "electric field gradients and quadrupole couplings", "method": {"name": "r²SCAN", "program": "dft", "known_error": "These runs use's own PAW data, which differ from the ground state's."}, "notes": ["The gradients are for atoms at rest. Vzz is the tensor's principal value of largest size. A coupling is the size of eQVzz/h, for the isotope's tabulated quadrupole moment Q (Stone, IAEA, INDC(NDS)-0833, 2021). A site's number counts its element's sites in the structure's order.", "Spin–orbit coupling is left out, which can move the gradients at and beside Au. In our tests it moved some heavy elements' by next to nothing, and Bi's in Bi₂Se₃ by over half.", "The remaining notes are on the crystal's structure and ground state.", "In our tests on compounds of Rh, Ir, Pd, Pt or Au with oxygen or a halogen, the gap in r²SCAN was typically 30 to 50% narrower than HSE06's, which may itself be too wide."], "values": {"sites": {"Li": {"Vzz_1e21_V_per_m2": 0.33, "asymmetry": 0.0, "isotope": "7Li", "quadrupole_coupling_size_MHz": 0.316, "highest_NQR_line_MHz": 0.158}, "La1": {"Vzz_1e21_V_per_m2": 0.73, "asymmetry": 0.71, "isotope": "139La", "quadrupole_coupling_size_MHz": 3.66, "highest_NQR_line_MHz": 0.741}, "La2": {"Vzz_1e21_V_per_m2": 0.96, "asymmetry": 0.52, "isotope": "139La", "quadrupole_coupling_size_MHz": 4.8, "highest_NQR_line_MHz": 1.0}, "Au": {"Vzz_1e21_V_per_m2": 23.7, "asymmetry": 0.0, "Vzz_axis": "along b", "isotope": "197Au", "quadrupole_coupling_size_MHz": 313, "highest_NQR_line_MHz": 157}, "O1": {"Vzz_1e21_V_per_m2": 0.56, "asymmetry": 0.04, "isotope": "17O", "quadrupole_coupling_size_MHz": 0.347, "highest_NQR_line_MHz": 0.104}, "O2": {"Vzz_1e21_V_per_m2": 13.7, "asymmetry": 0.14, "isotope": "17O", "quadrupole_coupling_size_MHz": 8.49, "highest_NQR_line_MHz": 2.54}}}, "structure": {"cell": {"a": 5.753, "b": 12.485, "c": 5.753}, "sites": [["Li", "2a", 0, 0, 0], ["La", "4i", 0, 0.351, 0], ["La", "4j", 0, 0.1496, 0.5], ["Au", "2c", 0.5, 0, 0.5], ["O", "8m", 0.25, 0.25, 0.2493], ["O", "8o", 0.2525, 0, 0.2526]], "relaxed_in": "r²SCAN", "starting_structure": "a measured one from the Crystallography Open Database"}, "ground_state": {"method": "r²SCAN", "program": "dft", "energy_above_hull_meV_per_atom": 0, "magnetic_order": "none"}, "notes_on_the_results": {"notes": ["By Löwdin's projections in the DFT code, Au's d orbitals hold 9.01 electrons, and dxy + dx²−y² − (dxz + dyz)/2 − dz² is −0.61, with z along the axis of Vzz. These counts move charge from anions to cations, so they compare only between sites with like neighbours, and to about 0.03 electron. A positive imbalance makes Vzz more positive, but uneven p orbitals, which aren't counted, often outweigh it.", "The gradient at Au is less sure than the known error says. Those of linear gold(I) were 11 to 38% too small, and those of square-planar gold(III) up to 1.9 mm/s off, most of all where the measured one is near zero."]}, "run_times": {"this_property": ["r²SCAN single point with electric field gradients (14 atoms, 200 k-points): 37 s on 4 vCPUs (Intel Xeon).", "r²SCAN single point (14 atoms, 200 k-points): 17 s on 4 vCPUs (AMD EPYC).", "Together these used 3.6 vCPU-minutes."]}}